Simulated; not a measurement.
{"formula": "CoPd9Pt2", "space_group": "P4/mmm", "property": "orbital make-up of the electronic states", "method": {"name": "r²SCAN, with Löwdin's projections of the states", "program": "our DFT code", "known_error": "In our tests on 61 crystals, our DFT code and VASP agreed within 0.05 eV on a centre and 1 point on a share nine times in ten, but another choice of orbitals often changes a share by 10 to 60% of itself, and typically moves a centre by 0.1 eV, or by 0.3 for an early metal's d and 0.7 for a metal's p."}, "notes": ["Our DFT code projects the states on free atoms' orbitals, made orthogonal by Löwdin's method, and our own script averages over energy, so counts and shares are approximate.", "A shell's centre is the mean energy of the middle 80% of its filled states, over all its element's atoms, and its marks are the means around their 10% and 90% points. Its count includes its share of the bonds, so a formally empty shell has one too.", "Energies are from the Fermi level, and states are counted down to −12 eV. A shell may have gaps between its marks, so its centre is a mean and needn't be a level. Weight in a distant band can pull a mark far out, and the centre too.", "Densities of states are of both spins, and are converged to about 5%, except beside narrow peaks and in dips. Those at the Fermi level are averaged over about 0.1 eV, so beside a steep edge they take in its tail.", "The rest of the states lies in shells that aren't named, such as most elements' outer s, or in no orbital, as between the atoms. Most metals' empty p shells aren't projected on, so their neighbours' counts and shares take in part of that weight.", "These states are calculated without spin–orbit coupling, which would split Pt 5d.", "The remaining notes are on the crystal's structure and ground state.", "r²SCAN puts the magnetic metals Cr, Fe and Co too low in energy beside many of their compounds, so one that has been made can seem unstable, most of all where that element is among its competing phases.", "r²SCAN can give a metal moments that are too large, or that the real one lacks, and can choose the wrong order."], "structure": {"cell": {"a": 3.884, "c": 11.751}, "sites": [["Co", "1a", 0, 0, 0], ["Pd", "1c", 0.5, 0.5, 0], ["Pd", "2e", 0, 0.5, 0.5], ["Pd", "2h", 0.5, 0.5, 0.3285], ["Pd", "4i", 0, 0.5, 0.1605], ["Pt", "2g", 0, 0, 0.3331]], "relaxed_in": "r²SCAN", "starting_structure": "a calculated one from the Alexandria database"}, "values": {"filled_shells": {"Co 3d": {"electrons_per_atom": 7.5, "centre_eV": -2.71, "lower_mark_eV": -4.8, "upper_mark_eV": -0.6}, "Pd 4d": {"electrons_per_atom": 9.3, "centre_eV": -2.74, "lower_mark_eV": -5.0, "upper_mark_eV": -0.6}, "Pt 5d": {"electrons_per_atom": 9.0, "centre_eV": -2.91, "lower_mark_eV": -5.1, "upper_mark_eV": -0.5}}, "states_at_the_fermi_level_per_eV_per_atom": 1.06, "mean_states_per_eV_per_atom_in_ranges_from_the_fermi_level": {"−1.5 to 0 eV": 1.64, "−0.3 to 0 eV": 1.41, "0 to 0.3 eV": 0.93, "0 to 1.5 eV": 0.56}, "shares_at_the_fermi_level_percent": {"Pd 4d": 70, "Pt 5d": 18, "Co 3d": 5, "the rest": 7}, "states_at_the_fermi_level_per_eV_per_atom_of_its_element": {"Co 3d": 0.62, "Pd 4d": 0.99, "Pt 5d": 1.16}}, "ground_state": {"method": "r²SCAN", "program": "our DFT code", "energy_above_hull_meV_per_atom": 25, "magnetic_order": "ferromagnetic"}, "notes_on_the_results": {"notes": ["Within 1.5 eV of the Fermi level the density of states, per eV and atom and averaged over about 0.1 eV, is highest (1.90) at −1.45 eV. Within 1.5 eV of the Fermi level it is lowest (0.28) at the upper end of that range."]}, "run_times": {"this_property": ["Our DFT code, r²SCAN single point with density of states (12 atoms, 486 k-points, 24×24×24 k-mesh for the density of states, spin-polarised): 3.6 min on 16 vCPUs (Intel Xeon)."]}}